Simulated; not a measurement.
{"formula": "AgCr(SO4)2", "space_group": "C2/m", "property": "lattice thermal conductivity", "of": {"temperature_K": 300}, "method": {"name": "the phonons' Boltzmann equation by relaxation times, with three-phonon and isotope scattering but none by spins, and wave-like tunnelling between branches, on forces from r²SCAN+U", "program": "The DFT code and phono3py 4.13, with our own scripts for the force constants", "known_error": "In our tests near 300 K, some in PBEsol, crystals that were too anharmonic for this method or had imaginary modes came out at 0.3 to 4 times the measured value."}, "notes": ["The crystal is taken as perfectly ordered, and any mixing of its elements on one kind of site, as in a solid solution, would usually lower the conductivity, and greatly if their masses differ widely.", "An element's sites are numbered in the order in which the structure lists them.", "Wavevectors q are in the reciprocal axes of the conventional cell.", "The remaining notes are on the crystal's structure and ground state.", "In our tests on oxides, the gap in r²SCAN with a U missed measured ones by 0.5 eV on average, and was about as often too wide as too narrow.", "r²SCAN+U can choose the wrong magnetic order, or give one to a crystal that really has none."], "caution": "Some of these results are doubtful; see the notes after them.", "structure": {"cell": {"a": 7.998, "b": 5.16, "c": 7.249, "beta": 91.18}, "sites": [["Ag", "2a", 0, 0, 0], ["Cr", "2c", 0, 0, 0.5], ["S", "4i", 0.3597, 0, 0.7135], ["O", "4i", 0.2401, 0, 0.5556], ["O", "4i", 0.2852, 0, 0.893], ["O", "8j", 0.0305, 0.2657, 0.3044]], "relaxed_in": "r²SCAN+U (U = 1 eV on Cr)", "starting_structure": "a calculated one from the Materials Project"}, "values": {"conductivity_W_per_m_K": null}, "ground_state": {"method": "r²SCAN+U", "program": "dft", "energy_above_hull_meV_per_atom": 0, "magnetic_order": "antiferromagnetic"}, "notes_on_the_results": {"notes": ["The conductivity isn't settled, since the fitted force constants give imaginary phonons, among them one of 15i cm⁻¹ at q = (1, 0, 1/2) (in the Brillouin zone of C2/m), moving the atoms mostly along b, with 58% of its kinetic energy on Ag and 40% on O (34% on O3), so the crystal may be unstable at 0 K in this method, though the error from the fit or the k-points can be as large in a soft mode.", "With the imaginary modes simply left out, phono3py gives 1.6 W/(m K) at 300 K, as a mean over directions, with principal values from 0.74 to 2.5. That is by relaxation times and tunnelling, and without four-phonon scattering. It may be far off, and counts as no value. In our test in DFT, five real crystals with modes of up to 110i cm⁻¹ came out at 0.3 to 1.9 times their measured conductivities.", "The forces are those of the antiferromagnetic state that was calculated, at 0 K. Its spins then have less symmetry than the crystal, so the fit averages the force constants over their domains, and misses the harmonic forces by 0.5%. Heat that the spins carry is left out, and so is their scattering of phonons. That scattering would lower the lattice's part, above all where the spins are disordered. In our test at 300 K, MnF₂, MnO and MnTe, and NiO and Fe₂O₃ with a U, came out at 0.7 to 1.4 times their measured conductivities, but Cr₂O₃ at 3.4 times.", "In its harmonic spectrum, by frozen waves, a mode at Γ or on the zone's boundary is too soft, beside the calculation's noise, to be sure of its frequency or that it's real."]}, "run_times": {"this_property": ["Drawing of randomly displaced supercells: 3 s on 4 vCPUs (AMD EPYC).", "r²SCAN+U single point, 62 runs (spin-polarised): from 9 s (72 atoms, 4 k-points) to 47 s (120 atoms, 6 k-points) on 16 vCPUs, summing to 24 min.", "PBEsol+U single point (24 atoms, 32 k-points, spin-polarised): 18 s on 4 vCPUs (AMD EPYC).", "PBEsol+U single point (24 atoms, 144 k-points, spin-polarised): 16 s on 16 vCPUs (AMD EPYC).", "PBEsol+U relaxation (24 atoms, 32 k-points, spin-polarised, 8 steps): 16 s on 16 vCPUs (AMD EPYC).", "PBEsol+U single point with band energies, 3 runs (24 atoms, 144 k-points, spin-polarised): from 30 s (bands at 15 k-points) to 48 s (bands at 135 k-points) on 16 vCPUs (AMD EPYC), summing to 1.9 min.", "PBEsol+U DFPT permittivity and Born charges with their ground state (24 atoms, 60 k-points, further k-points of its own for the field's response, spin-polarised): 2.4 min on 16 vCPUs (AMD EPYC).", "phono3py, harmonic phonons, after a fit of force constants to given forces (12 atoms, 630 q-points): 72 s on 16 vCPUs (AMD EPYC).", "phono3py, phonon Boltzmann transport by relaxation times with three-phonon scattering, after a fit of force constants to given forces (12 atoms, 630 q-points): 3.7 min on 16 vCPUs (AMD EPYC).", "Together these used 9.1 vCPU-hours."]}}